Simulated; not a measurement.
{"material": "amorphous SiO₂/largely crystalline HfO₂ with an oxide layer of 50% Ce and 50% Zr", "family": "dipole layers between amorphous silica and largely crystalline hafnia", "design": {"dopant": "Ce", "codopant": "Zr", "share": 50}, "added_cations_1e14_per_cm2": {"Ce": 3.63, "Zr": 3.63}, "method": "Learned potentials made this structure. NEP89 quenched the two films, and PET-MAD relaxed them, and then, with every mass set to 25 u, melted the middle of the stack at 5000 K, held it at 3200 K for 4.5 ps, cooled it to 1400 K in 9 ps and then to 100 K, and relaxed it. r²SCAN at 500 eV (PAW, Γ point, dipole correction) then relaxed it for up to 12 steps, towards 0.12 eV/Å. Atoms tagged 0 stayed where the potentials put them, and those tagged 2 moved as one body. The undoped stacks' and crystalline oxides' values were calculated beforehand in the DFT code, with the same PAW files. A threshold shift is the vacuum step of a blank, which is the same stack with a layer of HfO₂, less this stack's.", "check_against_measurements": "This method missed its check: for six elements, differences between mean shifts were 0.32 V off, where 0.25 was allowed and predicting no change gives 0.44. That supports a large change's direction, and not its size. The other quantities are unchecked. No measured shift was compared for Ce. No measured shift was compared for Zr.", "limits": "There is no silicon channel, gate metal or fixed charge, and the layer was put at the interface by hand. The potentials have no explicit long-range electrostatics. PET-MAD's energies favour large dipoles more than r²SCAN's do, so it probably exaggerates differences between layers. The slab's free faces can set its gap. The melt's height is fixed by an assumed volume for each oxide, which the added thickness mostly repeats.", "note": "This is one small glass. Its step scatters from glass to glass by 0.6 to 1.2 V, depending on the layer, so only the mean of many is a prediction. A state's shares are as the DFT code divides it among the atoms, and another division would give other shares.", "zero_of_the_shifts": "The blank only adds HfO₂ to HfO₂, which should shift nothing, yet its vacuum step lies 0.26 ± 0.05 V from that of the stack with no layer, for an unknown cause. So the zero of these shifts is unsure by about that much, and those from the blank were mostly more negative than the measured ones.", "threshold_shift_of_all_cells_V": {"mean": -0.404, "standard_error": 0.06, "cells": 124, "mean_from_the_stack_with_no_layer": -0.144}, "r2SCAN": {"vacuum_step_hafnia_less_silica_eV": -1.529, "slab_gap_eV": 1.573, "highest_filled_state_shares": {"O": 0.92, "Si": 0.0, "Hf": 0.02, "Zr": 0.01, "Ce": 0.05}, "lowest_empty_state_shares": {"O": 0.03, "Si": 0.0, "Hf": 0.0, "Zr": 0.0, "Ce": 0.97}, "threshold_shift_V": 0.761, "largest_force_left_eV_per_angstrom": 0.09, "dopants": {"Ce": {"effective_coordination_number": 5.8, "oxygen_bond_angstrom": 2.262, "share_of_its_oxygens_on_Si": 0.32, "share_of_its_oxygens_on_Hf": 0.58}, "Zr": {"effective_coordination_number": 4.62, "oxygen_bond_angstrom": 2.035, "share_of_its_oxygens_on_Si": 0.2, "share_of_its_oxygens_on_Hf": 0.47}}, "Si_O_Si_bridges": 42, "oxygens_on_one_Si": 12, "O_O_bonds": 0}, "structure_from_the_learned_potentials": {"cell_angstrom": [10.5, 10.5, 29.0], "elements": "O Si Si O O Si Si O O Si O O O O O O Si Si O O O O O Si O O O O O Si O O Si Si Si O O O O O Si O Si O O Si O Si O O O O O O Si Si Si O Si O Si O O O O O Si Si Si O O O O O Hf O O O O O Hf O Hf O Hf O O O O Hf O O O O O Hf O Hf Hf O Hf O O Hf Hf O O O O Hf O O Hf O O Hf Hf O Hf Hf O Hf Hf O O O Hf O O O O Hf O Hf O O Hf Hf O O O O O O O Zr O O O O Zr Zr O O O Ce O O O Zr O O Ce O Ce O Ce O", "tags": "100010010110110111110011000011111010011100101100100110011100101100100111222212212121221211222221122221211212112212211212111111212112211222111111111111111111111111111111", "positions_angstrom": [[0.486, 1.543, 9.928], [0.858, 0.258, 6.394], [0.683, 7.931, 6.046], [0.767, 7.976, 7.677], [9.755, 0.171, 11.916], [5.648, 7.048, 6.301], [1.409, 3.101, 6.459], [5.782, 5.589, 11.102], [6.904, 7.275, 5.249], [4.739, 1.438, 10.147], [5.631, 10.311, 14.395], [8.52, 2.298, 7.922], [4.703, 2.697, 11.153], [7.081, 9.044, 11.895], [2.857, 6.079, 7.766], [5.069, 0.097, 11.026], [0.196, 2.651, 15.531], [9.736, 0.634, 10.374], [7.056, 4.107, 12.944], [1.988, 8.28, 9.616], [10.346, 3.455, 6.201], [1.143, 9.414, 5.512], [1.31, 9.672, 14.397], [8.302, 7.98, 12.268], [4.306, 6.373, 5.645], [8.108, 4.556, 6.7], [7.948, 8.412, 7.333], [8.141, 2.042, 5.449], [9.211, 7.556, 10.985], [7.413, 2.376, 9.104], [8.607, 5.102, 11.046], [0.541, 6.045, 9.672], [4.474, 6.588, 11.222], [8.178, 8.204, 5.713], [5.936, 9.27, 10.743], [1.36, 10.481, 7.917], [1.685, 6.778, 5.518], [3.283, 1.306, 9.406], [6.67, 9.44, 9.333], [6.678, 8.589, 16.102], [8.206, 0.493, 6.002], [6.148, 6.028, 7.449], [2.312, 3.736, 17.089], [6.993, 0.261, 7.097], [4.809, 3.684, 14.916], [9.432, 6.182, 10.092], [1.627, 2.932, 8.046], [8.802, 3.104, 6.525], [10.057, 9.73, 9.52], [5.395, 8.51, 7.03], [6.852, 3.969, 8.951], [0.183, 1.578, 16.734], [3.205, 6.11, 10.323], [9.749, 0.4, 6.516], [2.838, 5.842, 6.172], [1.891, 2.205, 9.497], [7.191, 5.292, 11.894], [7.4, 6.7, 12.761], [6.639, 9.308, 7.766], [1.596, 1.596, 5.826], [3.32, 3.021, 11.982], [2.412, 4.269, 5.886], [4.973, 8.007, 10.597], [8.32, 1.495, 10.191], [9.667, 7.594, 5.523], [8.064, 9.692, 5.008], [2.094, 6.628, 9.248], [0.899, 9.18, 8.768], [7.376, 5.182, 8.018], [8.518, 6.102, 8.749], [3.339, 1.917, 13.184], [2.173, 3.106, 10.82], [4.597, 6.625, 22.181], [4.267, 8.375, 23.992], [3.119, 10.125, 23.566], [7.076, 4.875, 23.946], [6.788, 1.995, 15.149], [9.52, 8.378, 23.989], [7.119, 10.129, 21.986], [8.439, 1.335, 20.129], [0.455, 1.376, 22.46], [4.658, 1.103, 16.511], [5.712, 4.875, 22.468], [3.098, 2.645, 17.997], [3.122, 3.125, 23.564], [1.824, 4.881, 23.942], [1.034, 3.92, 18.075], [7.125, 6.619, 21.984], [5.794, 6.712, 18.322], [7.303, 10.126, 19.872], [4.595, 3.125, 22.173], [4.593, 10.128, 22.182], [9.846, 6.629, 22.176], [1.822, 1.376, 23.932], [9.52, 4.881, 23.992], [2.033, 10.3, 19.922], [8.643, 10.127, 18.178], [8.375, 6.626, 23.569], [5.71, 1.378, 22.471], [9.518, 1.371, 23.988], [8.373, 3.126, 23.574], [5.775, 3.002, 18.592], [1.869, 3.129, 21.98], [2.034, 3.223, 19.883], [4.983, 4.873, 18.398], [7.125, 3.126, 21.988], [10.426, 8.379, 16.594], [9.845, 3.13, 22.184], [0.675, 1.498, 20.16], [9.849, 1.223, 18.52], [9.839, 10.126, 22.171], [7.078, 8.375, 23.938], [4.752, 1.728, 14.643], [1.869, 10.123, 21.979], [1.874, 6.625, 21.98], [7.4, 3.14, 19.837], [7.257, 6.77, 19.801], [4.264, 1.38, 23.992], [4.746, 8.436, 18.022], [3.122, 6.624, 23.567], [1.749, 3.379, 15.598], [4.61, 1.294, 18.635], [1.898, 6.446, 19.852], [8.557, 8.401, 20.181], [5.914, 1.211, 20.329], [3.248, 7.422, 18.792], [0.46, 4.88, 22.465], [8.579, 6.097, 15.478], [1.826, 8.378, 23.936], [3.854, 8.501, 16.18], [0.457, 6.604, 18.48], [8.373, 10.125, 23.568], [7.076, 1.38, 23.947], [10.005, 8.402, 18.714], [0.955, 8.378, 20.338], [4.266, 4.871, 23.987], [0.459, 8.379, 22.461], [5.708, 8.377, 22.468], [5.983, 4.954, 20.28], [6.076, 10.25, 18.141], [0.782, 4.783, 20.451], [3.381, 4.96, 16.949], [0.729, 10.076, 18.455], [3.58, 9.975, 18.73], [8.733, 2.927, 18.263], [10.077, 10.497, 13.86], [8.395, 5.031, 19.663], [5.958, 1.654, 9.108], [8.433, 7.201, 17.941], [6.795, 4.678, 17.084], [1.798, 8.428, 15.793], [6.849, 0.214, 16.129], [5.938, 8.461, 20.231], [9.576, 3.786, 15.77], [8.636, 10.271, 15.327], [9.348, 5.023, 17.642], [1.842, 6.739, 14.92], [4.13, 6.994, 12.774], [0.01, 1.913, 14.128], [8.616, 7.968, 15.802], [3.28, 4.492, 12.615], [3.207, 1.503, 20.178], [7.082, 4.333, 15.102], [3.298, 4.816, 19.692], [3.427, 5.321, 14.504], [9.071, 8.456, 13.605], [5.361, 8.169, 14.282], [5.451, 6.264, 14.996]]}, "structure_after_r2SCAN": {"cell_angstrom": [10.5, 10.5, 29.0], "elements": "O Si Si O O Si Si O O Si O O O O O O Si Si O O O O O Si O O O O O Si O O Si Si Si O O O O O Si O Si O O Si O Si O O O O O O Si Si Si O Si O Si O O O O O Si Si Si O O O O O Hf O O O O O Hf O Hf O Hf O O O O Hf O O O O O Hf O Hf Hf O Hf O O Hf Hf O O O O Hf O O Hf O O Hf Hf O Hf Hf O Hf Hf O O O Hf O O O O Hf O Hf O O Hf Hf O O O O O O O Zr O O O O Zr Zr O O O Ce O O O Zr O O Ce O Ce O Ce O", "tags": "100010010110110111110011000011111010011100101100100110011100101100100111222212212121221211222221122221211212112212211212111111212112211222111111111111111111111111111111", "positions_angstrom": [[0.462, 1.552, 9.902], [0.858, 0.258, 6.394], [0.683, 7.931, 6.046], [0.767, 7.976, 7.677], [9.73, 0.183, 11.864], [5.648, 7.048, 6.301], [1.409, 3.101, 6.459], [5.824, 5.673, 11.044], [6.904, 7.275, 5.249], [4.721, 1.456, 10.138], [5.704, 10.584, 14.318], [8.52, 2.298, 7.922], [4.679, 2.724, 11.133], [6.985, 8.968, 11.903], [2.857, 6.079, 7.766], [5.065, 0.113, 11.015], [0.098, 2.898, 15.373], [9.711, 0.637, 10.325], [7.022, 4.087, 12.864], [1.985, 8.288, 9.618], [10.346, 3.455, 6.201], [1.143, 9.414, 5.512], [1.281, 9.855, 14.354], [8.275, 7.972, 12.277], [4.306, 6.373, 5.645], [8.108, 4.556, 6.7], [7.948, 8.412, 7.333], [8.141, 2.042, 5.449], [9.186, 7.566, 10.987], [7.396, 2.375, 9.088], [8.628, 5.091, 11.011], [0.539, 6.066, 9.664], [4.491, 6.641, 11.158], [8.178, 8.204, 5.713], [5.91, 9.276, 10.7], [1.36, 10.481, 7.917], [1.685, 6.778, 5.518], [3.261, 1.302, 9.417], [6.71, 9.471, 9.333], [6.618, 8.855, 16.087], [8.206, 0.493, 6.002], [6.148, 6.028, 7.449], [2.23, 3.914, 16.955], [6.993, 0.261, 7.097], [4.872, 3.936, 14.759], [9.432, 6.2, 10.078], [1.627, 2.932, 8.046], [8.802, 3.104, 6.525], [10.041, 9.726, 9.492], [5.395, 8.51, 7.03], [6.852, 3.969, 8.951], [0.075, 1.864, 16.607], [3.214, 6.122, 10.297], [9.749, 0.4, 6.516], [2.838, 5.842, 6.172], [1.874, 2.204, 9.489], [7.21, 5.288, 11.842], [7.478, 6.633, 12.792], [6.639, 9.308, 7.766], [1.596, 1.596, 5.826], [3.296, 3.099, 11.943], [2.412, 4.269, 5.886], [4.928, 8.043, 10.451], [8.293, 1.494, 10.174], [9.667, 7.594, 5.523], [8.064, 9.692, 5.008], [2.094, 6.64, 9.234], [0.899, 9.18, 8.768], [7.376, 5.182, 8.018], [8.51, 6.117, 8.739], [3.307, 2.052, 13.191], [2.142, 3.132, 10.793], [4.601, 6.975, 22.068], [4.271, 8.725, 23.879], [3.122, 10.475, 23.453], [7.08, 5.225, 23.832], [6.829, 2.265, 15.192], [9.524, 8.728, 23.876], [7.122, 10.478, 21.873], [8.427, 1.662, 20.029], [0.458, 1.725, 22.346], [4.608, 1.386, 16.42], [5.715, 5.224, 22.354], [2.878, 2.748, 17.879], [3.125, 3.475, 23.45], [1.827, 5.23, 23.829], [0.979, 4.249, 17.94], [7.128, 6.969, 21.871], [5.779, 7.062, 18.233], [7.288, 10.461, 19.774], [4.598, 3.475, 22.06], [4.597, 10.478, 22.068], [9.849, 6.979, 22.063], [1.826, 1.725, 23.819], [9.523, 5.23, 23.879], [2.0, 10.668, 19.825], [8.6, 10.455, 18.058], [8.378, 6.976, 23.456], [5.713, 1.727, 22.358], [9.521, 1.721, 23.874], [8.376, 3.476, 23.461], [5.654, 3.33, 18.47], [1.873, 3.479, 21.866], [2.009, 3.548, 19.77], [4.972, 5.226, 18.239], [7.128, 3.476, 21.875], [10.406, 8.637, 16.538], [9.849, 3.479, 22.071], [0.651, 1.852, 20.05], [9.808, 1.553, 18.422], [9.843, 10.475, 22.058], [7.082, 8.725, 23.825], [4.801, 1.964, 14.577], [1.873, 10.472, 21.866], [1.877, 6.975, 21.866], [7.318, 3.451, 19.711], [7.252, 7.097, 19.698], [4.267, 1.73, 23.879], [4.732, 8.761, 17.916], [3.125, 6.974, 23.454], [1.648, 3.625, 15.454], [4.557, 1.604, 18.538], [1.894, 6.767, 19.716], [8.552, 8.75, 20.098], [5.918, 1.584, 20.212], [3.161, 7.662, 18.442], [0.464, 5.229, 22.352], [8.59, 6.355, 15.479], [1.83, 8.727, 23.823], [3.866, 8.922, 16.061], [0.394, 6.916, 18.432], [8.376, 10.475, 23.455], [7.079, 1.73, 23.834], [9.998, 8.732, 18.639], [0.992, 8.72, 20.215], [4.269, 5.221, 23.874], [0.462, 8.729, 22.348], [5.711, 8.726, 22.354], [5.963, 5.281, 20.15], [6.042, 10.59, 18.061], [0.79, 5.128, 20.333], [3.398, 5.043, 16.804], [0.693, 10.417, 18.356], [3.582, 10.24, 18.733], [8.654, 3.234, 18.152], [10.051, 10.658, 13.798], [8.369, 5.34, 19.564], [5.932, 1.669, 9.091], [8.396, 7.525, 17.884], [6.81, 4.996, 17.029], [1.809, 8.685, 15.797], [6.885, 0.484, 16.097], [5.922, 8.794, 20.126], [9.482, 4.037, 15.604], [8.623, 10.456, 15.256], [9.313, 5.319, 17.555], [1.955, 7.008, 14.93], [4.183, 7.1, 12.7], [-0.062, 2.095, 13.994], [8.575, 8.23, 15.796], [3.27, 4.593, 12.517], [3.205, 1.846, 20.114], [7.114, 4.589, 15.002], [3.279, 5.125, 19.523], [3.43, 5.51, 14.374], [8.988, 8.568, 13.596], [5.295, 8.45, 14.263], [5.382, 6.565, 15.0]]}, "run_times": ["melt and quench of 2 cells with the learned potential PET-MAD, 64 runs (168 atoms): 3,961 to 6,236 s each on 4 vCPUs (AMD EPYC, Intel Xeon).", "r²SCAN relaxation, 126 runs (168 atoms): 419 to 7,261 s each on 16 vCPUs (AMD EPYC, Intel Xeon).", "HSE06 single point, 4 runs (168 atoms): 572 to 2,660 s each on 16 vCPUs (AMD EPYC, Intel Xeon).", "r²SCAN relaxation, with no result as it passed its time limit: 21,604 s on 16 vCPUs (AMD EPYC)."]}